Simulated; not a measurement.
{"formula": "Y6Ag2Ge", "space_group": "P-62m", "property": "a calculation that gave no result", "of": {"calculation": "magnetocrystalline anisotropy", "settings": {"functional": "r2SCAN", "self-consistent": false}}, "method": {"name": "magnetocrystalline anisotropy, for the crystal as relaxed in r²SCAN", "program": "dft"}, "notes": ["The remaining notes are on the crystal's structure and ground state.", "r²SCAN can give a metal moments that are too large, or that the real one lacks, and can choose the wrong order."], "structure": {"cell": {"a": 8.255, "c": 4.126}, "sites": [["Y", "3f", 0.2535, 0, 0], ["Y", "3g", 0.5981, 0, 0.5], ["Ag", "2c", "1/3", "2/3", 0], ["Ge", "1b", 0, 0, 0.5]], "relaxed_in": "r²SCAN", "starting_structure": "a calculated one from the Open Quantum Materials Database"}, "ground_state": {"method": "r²SCAN", "program": "dft", "energy_above_hull_meV_per_atom": 69, "magnetic_order": "ferromagnetic"}, "notes_on_the_results": {"notes": ["The anisotropy is not settled, since the spins' response to spin–orbit coupling could not be solved."]}, "run_times": {"this_calculation": ["r²SCAN single point with force-theorem magnetic anisotropy, stopped by an error (9 atoms, 225 k-points, spin-polarised): 1.7 min on 16 vCPUs (AMD EPYC)."]}}